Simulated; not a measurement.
{"formula": "C4H5ErN2O7S", "space_group": "P2_1/c", "property": "one free layer's structure and bands, and the energy to peel it off the crystal", "method": {"name": "r²SCAN+rVV10", "program": "our DFT code", "known_error": "In our tests its exfoliation energies lay within the wide scatter of measurements for three crystals and 35% under the one measurement for a fourth, the gaps of 11 monolayers were on average a fifth narrower than tunnelling spectra give on a substrate (which itself narrows them), and the ionisation energies of three dichalcogenides were within 0.15 eV of the usual values on a substrate, so that with the narrow gaps their affinities came out 0.4 to 0.6 eV too large, while wide-gap BN's ionisation energy was 1.5 eV too small."}, "notes": ["The layers touch through hydrogen atoms and may be held by hydrogen bonds, which hold none of the crystals in our tests.", "The band edges leave out the 4f levels of Er, which may really lie in the gap and set the ionisation energy or the affinity.", "The layer's values leave out spin–orbit coupling.", "The shortest contact between the crystal's layers is O–H.", "The layer was relaxed with about 14 Å of vacuum between its images, keeping its symmetry, and wasn't tested for distortions or unstable vibrations. Its cell is converged to about 0.3% by its stress, with any steps made between relaxations in fixed cells.", "The space group and the ground state are the bulk crystal's, as are the sizes of the errors in the later notes, though their warnings about the method hold for the layer too.", "The remaining notes are on the crystal's structure and ground state.", "Er is calculated as trivalent, with its 4f electrons held in the core, so their moment and levels are left out. Its PAW file is pslibrary's, regenerated with an added f projector that was set by agreement with VASP.", "The gap in r²SCAN+rVV10 is usually too narrow, but the 4f levels that are left out, above all Pr's and Tb's, can really lie inside a wide gap, and make the real one narrower still."], "values": {"exfoliation_energy_meV_per_Å2": 56.0, "exfoliation_energy_meV_per_atom": 53, "exfoliation_energy_without_relaxing_the_layer_meV_per_Å2": 69.3, "layer_band_gap_eV": null, "layer_band_gap_at_least_eV": 4.3, "layer_ionisation_energy_eV": 4.49, "layer_magnetic_order_without_4f_moments": "none", "layer_thickness_between_outermost_nuclei_Å": 12.67, "layer_strain_when_freed_percent": {"least": -0.6, "greatest": 0.2}, "layer_spacing_in_the_crystal_Å": 10.51, "shortest_contact_between_layers_Å": 2.2}, "structure": {"free_layer": {"layer_group_in_its_standard_setting": "p2_1/b11", "cell": {"a": 6.325, "b": 11.946, "gamma": 90.0}, "columns": ["element", "x", "y", "height_Å"], "atoms": [["Er", 0.1332, 0.0616, -1.661], ["Er", 0.3668, 0.5616, -1.661], ["Er", 0.6332, 0.4384, 1.661], ["Er", 0.8668, 0.9384, 1.661], ["C", 0.0653, 0.3676, -5.03], ["C", 0.4347, 0.8676, -5.03], ["C", 0.134, 0.5487, -4.864], ["C", 0.366, 0.0487, -4.864], ["C", 0.1967, 0.3883, -3.972], ["C", 0.3033, 0.8883, -3.972], ["C", 0.2386, 0.8159, -2.85], ["C", 0.2614, 0.3159, -2.85], ["C", 0.7386, 0.6841, 2.85], ["C", 0.7614, 0.1841, 2.85], ["C", 0.6967, 0.1117, 3.972], ["C", 0.8033, 0.6117, 3.972], ["C", 0.634, 0.9513, 4.864], ["C", 0.866, 0.4513, 4.864], ["C", 0.5653, 0.1324, 5.03], ["C", 0.9347, 0.6324, 5.03], ["O", 0.2147, 0.2142, -2.914], ["O", 0.2853, 0.7142, -2.914], ["O", 0.6901, 0.5437, -2.775], ["O", 0.8099, 0.0437, -2.775], ["O", 0.6271, 0.8764, -1.982], ["O", 0.8729, 0.3764, -1.982], ["O", 0.1458, 0.8652, -1.899], ["O", 0.3542, 0.3652, -1.899], ["O", 0.0122, 0.5602, -1.451], ["O", 0.4878, 0.0602, -1.451], ["O", 0.679, 0.4999, -0.496], ["O", 0.821, 0.9999, -0.496], ["O", 0.0369, 0.2126, -0.408], ["O", 0.4631, 0.7126, -0.408], ["O", 0.5369, 0.2874, 0.408], ["O", 0.9631, 0.7874, 0.408], ["O", 0.179, 0.0001, 0.496], ["O", 0.321, 0.5001, 0.496], ["O", 0.5122, 0.9398, 1.451], ["O", 0.9878, 0.4398, 1.451], ["O", 0.6458, 0.6348, 1.899], ["O", 0.8542, 0.1348, 1.899], ["O", 0.1271, 0.6236, 1.982], ["O", 0.3729, 0.1236, 1.982], ["O", 0.1901, 0.9563, 2.775], ["O", 0.3099, 0.4563, 2.775], ["O", 0.7147, 0.2858, 2.914], ["O", 0.7853, 0.7858, 2.914], ["N", 0.0288, 0.4705, -5.593], ["N", 0.4712, 0.9705, -5.593], ["N", 0.2383, 0.5007, -3.889], ["N", 0.2617, 0.0007, -3.889], ["N", 0.7383, 0.9993, 3.889], ["N", 0.7617, 0.4993, 3.889], ["N", 0.5288, 0.0295, 5.593], ["N", 0.9712, 0.5295, 5.593], ["H", 0.5738, 0.9868, -6.336], ["H", 0.9262, 0.4868, -6.336], ["H", 0.5121, 0.7922, -5.355], ["H", 0.9879, 0.2922, -5.355], ["H", 0.1263, 0.6375, -5.049], ["H", 0.3737, 0.1375, -5.049], ["H", 0.5263, 0.7783, -0.838], ["H", 0.9737, 0.2783, -0.838], ["H", 0.0374, 0.8008, -0.438], ["H", 0.4626, 0.3008, -0.438], ["H", 0.5374, 0.6992, 0.438], ["H", 0.9626, 0.1992, 0.438], ["H", 0.0263, 0.7217, 0.838], ["H", 0.4737, 0.2217, 0.838], ["H", 0.6263, 0.8625, 5.049], ["H", 0.8737, 0.3625, 5.049], ["H", 0.0121, 0.7078, 5.355], ["H", 0.4879, 0.2078, 5.355], ["H", 0.0738, 0.5132, 6.336], ["H", 0.4262, 0.0132, 6.336], ["S", 0.6786, 0.9924, -1.701], ["S", 0.8214, 0.4924, -1.701], ["S", 0.1786, 0.5076, 1.701], ["S", 0.3214, 0.0076, 1.701]], "relaxed_in": "r²SCAN+rVV10"}, "bulk_crystal": {"cell": {"a": 11.023, "b": 6.361, "c": 11.926, "beta": 107.62}, "sites": [["Er", "4e", 0.1593, 0.1363, 0.1053], ["C", "4e", 0.2728, 0.2241, 0.8905], ["C", "4e", 0.3878, 0.2344, 0.9917], ["C", "4e", 0.4869, 0.2292, 0.1774], ["C", "4e", 0.4855, 0.7382, 0.9969], ["O", "4e", 0.043, 0.0234, 0.2235], ["O", "4e", 0.0494, 0.679, 0.5096], ["O", "4e", 0.1329, 0.012, 0.6004], ["O", "4e", 0.174, 0.1564, 0.9133], ["O", "4e", 0.1997, 0.6238, 0.9387], ["O", "4e", 0.2613, 0.6946, 0.6279], ["O", "4e", 0.2773, 0.2185, 0.2912], ["N", "4e", 0.3725, 0.214, 0.1014], ["N", "4e", 0.425, 0.7434, 0.8792], ["H", "4e", 0.0355, 0.0576, 0.8114], ["H", "4e", 0.0831, 0.5258, 0.8037], ["H", "4e", 0.3302, 0.7236, 0.8414], ["H", "4e", 0.4324, 0.7197, 0.0584], ["H", "4e", 0.4904, 0.7228, 0.2286], ["S", "4e", 0.1624, 0.6768, 0.0423]], "relaxed_in": "r²SCAN+rVV10", "starting_structure": "a measured one from the Crystallography Open Database"}}, "ground_state": {"method": "r²SCAN+rVV10", "program": "our DFT code", "energy_above_hull_meV_per_atom": 89, "magnetic_order_without_4f_moments": "none"}, "notes_on_the_results": {"notes": ["The layer changes its shape when it's freed, with atoms moving by up to 2.0 Å.", "The lowest empty level is the vacuum's and isn't bound to the layer, so the calculation gives only a lower bound on the layer's gap.", "The layer's gap in HSE06 isn't given, since that is set up only for a layer with a gap of its own whose two faces' vacuum levels differ by under 0.5 eV."]}, "run_times": {"this_property": ["Our DFT code, r²SCAN+rVV10 single point, 5 runs (80 atoms): from 16 s (24 k-points) to 27 s (8 k-points, cell with vacuum) on 16 vCPUs (AMD EPYC), summing to 1.8 min.", "Our DFT code, r²SCAN+rVV10 relaxation in a fixed cell, 4 runs (80 atoms, 8 k-points, cell with vacuum): from 53 s (9 steps) to 2.1 min (17 steps) on 16 vCPUs (AMD EPYC), summing to 5.8 min.", "Our DFT code, r²SCAN+rVV10 single point with band energies, 2 runs (80 atoms, 8 k-points, cell with vacuum): 50 s (bands at 10 k-points) and 53 s (bands at 36 k-points) on 16 vCPUs (AMD EPYC).", "Together these used 2.5 vCPU-hours."]}}